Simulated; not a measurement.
{"formula": "HfZr2Ni2Pd2As4", "space_group": "Pm", "property": "band gap", "method": {"name": "HSE06, without phonons or spin–orbit coupling, but for the values that name the coupling", "program": "dft", "known_error": "In our tests HSE06 closed several narrow gaps, of up to 0.3 eV, and an optical one of 0.75 eV. A zero can also be false where the real crystal has a lower symmetry."}, "values": {"band_gap_eV": 0.0, "band_gap_with_spin_orbit_eV": 0.0}, "structure": {"cell": {"a": 6.566, "b": 3.869, "c": 7.393, "beta": 91.06}, "sites": [["Hf", "1a", 0, 0, 0], ["Zr", "1a", 0.4877, 0, 0.8698], ["Zr", "1b", 0.5552, 0.5, 0.4827], ["Ni", "1a", 0.4011, 0, 0.232], ["Ni", "1b", 0.6443, 0.5, 0.121], ["Pd", "1a", 0.8811, 0, 0.6101], ["Pd", "1b", 0.178, 0.5, 0.7395], ["As", "1a", 0.271, 0, 0.5333], ["As", "1a", 0.775, 0, 0.2843], ["As", "1b", 0.2742, 0.5, 0.086], ["As", "1b", 0.7748, 0.5, 0.8178]], "relaxed_in": "r²SCAN", "starting_structure": "a calculated one from the Open Quantum Materials Database"}, "ground_state": {"method": "r²SCAN", "program": "dft", "energy_above_hull_meV_per_atom": 17, "band_gap_eV": 0.0, "band_gap_with_spin_orbit_eV": 0.0, "magnetic_order": "none"}, "notes_on_the_results": {"notes": ["The valence and conduction bands overlap, by at least 0.44 eV.", "When HSE06 is made self-consistent with spin–orbit coupling, any gap is still under 0.05 eV."]}, "run_times": {"this_property": ["HSE06 single point with band energies (11 atoms, 105 k-points, bands at 15 k-points): 72 s on 16 vCPUs (AMD EPYC).", "HSE06+SOC single point with band energies (11 atoms, 105 k-points, bands at 4 k-points): 3.1 min on 32 vCPUs (AMD EPYC).", "Together these used 2.0 vCPU-hours."]}}